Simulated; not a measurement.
{"formula": "La2Cu15Ag2", "space_group": "R-3m", "property": "Bader charges", "method": {"name": "r²SCAN, with Bader's analysis of the density", "program": "our DFT code", "known_error": "In our tests on over 100 crystals, our DFT code's and VASP's mean charges of an element differed by 0.01 e in the median, and by about 0.3 e at most, in perchlorates, where our DFT code's match a calculation with all the electrons."}, "notes": ["Sites are numbered by element in the order of the structure's list, and are given only where an element's atoms differ by 0.05 e or more.", "A Bader charge is not an oxidation state: in a salt it's usually smaller, and in an alloy it also counts how the atoms share the space.", "Our own script averages the atoms' charges, and gives any maximum of the density on a bond between two like atoms of a non-metal or metalloid to those atoms.", "Electrons between the atoms, as in an electride, count as an atom's unless the density has a maximum there."], "values": {"mean_charges_e": {"La": 1.53, "Cu": -0.18, "Ag": -0.19}, "charges_of_unlike_sites_e": {"Cu1": -0.12, "Cu2": -0.17, "Cu3": -0.22}, "mean_basin_volumes_Å3": {"La": 20.5, "Cu": 13.6, "Ag": 16.5}}, "structure": {"cell": {"a": 8.707, "c": 12.688}, "sites": [["La", "6c", 0, 0, 0.3477], ["Cu", "9d", 0.5, 0, 0.5], ["Cu", "18f", 0.2954, 0, 0], ["Cu", "18h", 0.1665, 0.8335, 0.4896], ["Ag", "6c", 0, 0, 0.1029]], "relaxed_in": "r²SCAN", "starting_structure": "a calculated one from the Alexandria database"}, "ground_state": {"method": "r²SCAN", "program": "our DFT code", "energy_above_hull_meV_per_atom": 45, "magnetic_order": "none"}, "run_times": {"this_property": ["Our DFT code, r²SCAN single point with Bader charges (19 atoms, 400 k-points): 39 s on 16 vCPUs (Intel Xeon)."]}}